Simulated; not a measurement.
{"material": "amorphous SiO₂/largely crystalline HfO₂ with an oxide layer of 50% Gd and 50% Sm", "family": "dipole layers between amorphous silica and largely crystalline hafnia", "design": {"dopant": "Sm", "codopant": "Gd", "share": 50}, "added_cations_1e14_per_cm2": {"Gd": 3.63, "Sm": 3.63}, "method": "Learned potentials made this structure. NEP89 quenched the two films, and PET-MAD relaxed them, and then, with every mass set to 25 u, melted the middle of the stack at 5000 K, held it at 3200 K for 4.5 ps, cooled it to 1400 K in 9 ps and then to 100 K, and relaxed it. r²SCAN in VASP at 420 eV (PAW, Γ point, dipole correction) then relaxed it for up to 12 steps, towards 0.12 eV/Å. Atoms tagged 0 stayed where the potentials put them, and those tagged 2 moved as one body. A threshold shift is the vacuum step of a blank, which is the same stack with a layer of HfO₂, less this stack's. The learned potential is poor for open 4f shells, so it melted Y in place of Gd, and only the DFT relaxation tells the two apart. There Gd is trivalent, with its 4f electrons held in the core, so their levels are left out of the gap. The learned potential is poor for open 4f shells, so it melted Y in place of Sm, and only the DFT relaxation tells the two apart. There Sm is trivalent, with its 4f electrons held in the core, so their levels are left out of the gap. Our DFT code has no PAW file of Eu, Gd or Yb with 4f in the core, so VASP calculated these cells. The undoped ones are our DFT code's.", "check_against_measurements": "This method missed its check: for six elements, differences between mean shifts were 0.32 V off, where 0.25 was allowed and predicting no change gives 0.44. That supports a large change's direction, and not its size. The other quantities are unchecked. Measured with Gd alone, in other stacks: about −0.35 V from a cap of unknown dose, though +0.11 V without the gate's silicon overlayer (Caraveo-Frescas et al., Applied Physics Letters, 2012). No measured shift was compared for Sm.", "limits": "There is no silicon channel, gate metal or fixed charge, and the layer was put at the interface by hand. The potentials have no explicit long-range electrostatics. PET-MAD's energies favour large dipoles more than r²SCAN's do, so it probably exaggerates differences between layers. The slab's free faces can set its gap. The melt's height is fixed by an assumed volume for each oxide, which the added thickness mostly repeats.", "note": "This is one small glass. Its step scatters from glass to glass by 0.6 to 1.2 V, depending on the layer, so only the mean of many is a prediction. A state's shares are of its weight inside VASP's PAW spheres, and another division would give other shares.", "caution": "Some of these results are doubtful; see the notes after them.", "zero_of_the_shifts": "The blank only adds HfO₂ to HfO₂, which should shift nothing, yet its vacuum step lies 0.26 ± 0.05 V from that of the stack with no layer, for an unknown cause. So the zero of these shifts is unsure by about that much, and those from the blank were mostly more negative than the measured ones.", "threshold_shift_of_all_cells_V": {"mean": -0.564, "standard_error": 0.083, "cells": 127, "mean_from_the_stack_with_no_layer": -0.296}, "r2SCAN": {"vacuum_step_hafnia_less_silica_eV": -1.137, "slab_gap_eV": 4.119, "highest_filled_state_shares": {"O": 0.92, "Si": 0.0, "Hf": 0.03, "Sm": 0.01, "Gd": 0.04}, "lowest_empty_state_shares": {"O": 0.15, "Si": 0.0, "Hf": 0.85, "Sm": 0.01, "Gd": 0.0}, "threshold_shift_V": -0.48, "largest_force_left_eV_per_angstrom": 0.233, "dopants": {"Gd": {"effective_coordination_number": 5.08, "oxygen_bond_angstrom": 2.279, "share_of_its_oxygens_on_Si": 0.62, "share_of_its_oxygens_on_Hf": 0.56}, "Sm": {"effective_coordination_number": 5.16, "oxygen_bond_angstrom": 2.332, "share_of_its_oxygens_on_Si": 0.18, "share_of_its_oxygens_on_Hf": 0.94}}, "Si_O_Si_bridges": 42, "oxygens_on_one_Si": 12, "O_O_bonds": 0}, "structure_from_the_learned_potentials": {"cell_angstrom": [10.5, 10.5, 29.0], "elements": "O O O O Si O Si O O O O O Si O O Si Si Si O Si Si O O O Si O Si O O Si O O O Si O O O O O Si Si O O Si O O O O O Si Si O O O O O O Si Si O Si O O O Si Si O O Si O O Si O O Hf Hf O O O O O O O O O Hf Hf O Hf O Hf Hf Hf Hf O O Hf O Hf O O O O O O O O Hf Hf O Hf Hf Hf O O O Hf O O O O O O Hf O Hf O O O O O O Hf Hf O O O Hf O O O O Hf Hf Sm O Sm O O Gd O Sm O O Gd O Gd O Sm O O O Gd O", "tags": "10110000110111101011100100001110110111110001000101110100000011100101001011211212112221121211122221221211121222221122222121121111121221211112221211111111111111111111", "positions_angstrom": [[4.665, 6.132, 10.408], [8.443, 6.073, 7.625], [9.328, 2.439, 14.239], [3.137, 8.193, 10.164], [9.724, 2.888, 8.106], [2.887, 0.908, 7.811], [4.263, 3.494, 6.779], [10.034, 6.24, 5.615], [0.759, 9.254, 9.919], [9.155, 10.36, 14.205], [4.219, 4.968, 6.112], [10.066, 6.506, 9.939], [3.399, 1.862, 9.095], [6.223, 4.804, 12.043], [0.92, 4.574, 11.493], [7.697, 0.242, 5.636], [8.369, 1.955, 10.802], [8.454, 5.959, 5.992], [5.262, 10.083, 11.879], [2.162, 3.399, 11.564], [6.196, 3.642, 16.749], [3.634, 6.554, 7.974], [2.22, 6.694, 5.809], [6.825, 1.535, 10.648], [1.938, 1.7, 6.724], [7.77, 4.581, 5.402], [6.352, 8.117, 5.896], [4.83, 7.526, 5.751], [7.787, 5.438, 10.082], [5.782, 0.286, 10.534], [8.443, 3.41, 11.467], [3.028, 2.708, 6.023], [8.91, 8.821, 8.803], [9.022, 5.616, 9.06], [8.655, 2.882, 6.919], [9.187, 1.956, 9.378], [4.374, 6.353, 13.113], [1.484, 2.603, 12.784], [2.361, 2.438, 10.253], [8.402, 1.19, 13.613], [7.491, 9.409, 8.279], [9.236, 10.458, 5.192], [0.541, 7.594, 7.71], [1.786, 8.643, 10.996], [6.641, 9.567, 5.164], [3.904, 3.24, 8.371], [10.012, 4.357, 8.741], [6.569, 9.748, 9.558], [6.643, 8.289, 7.478], [3.438, 6.707, 9.535], [7.807, 4.892, 11.645], [2.083, 9.657, 12.177], [7.672, 0.173, 7.27], [1.231, 7.256, 11.682], [0.144, 10.117, 7.477], [0.609, 8.67, 5.309], [5.844, 3.1, 6.608], [0.024, 8.908, 8.558], [0.727, 7.261, 6.11], [7.322, 1.73, 5.084], [0.891, 6.003, 10.706], [8.983, 1.032, 12.017], [2.126, 5.788, 9.71], [1.306, 0.767, 5.552], [0.179, 10.134, 5.847], [4.732, 5.379, 11.838], [0.671, 2.4, 7.525], [8.796, 5.554, 12.713], [3.73, 6.478, 6.376], [7.495, 7.1, 5.35], [4.498, 0.953, 9.793], [7.357, 3.101, 5.99], [7.74, 5.742, 19.245], [0.694, 10.298, 18.179], [7.54, 7.092, 23.488], [1.058, 3.356, 19.706], [5.377, 7.122, 18.17], [8.688, 1.843, 23.916], [3.614, 5.691, 16.519], [9.014, 3.594, 22.103], [7.712, 1.448, 19.693], [2.14, 6.409, 18.518], [3.438, 5.339, 23.913], [1.04, 3.59, 21.91], [1.001, 8.842, 23.868], [9.219, 0.204, 19.208], [9.681, 2.513, 16.437], [8.689, 8.841, 23.916], [1.992, 10.199, 16.407], [6.289, 3.595, 21.903], [5.391, 8.603, 16.69], [1.632, 10.309, 19.953], [3.963, 5.66, 18.507], [7.54, 3.592, 23.489], [3.444, 8.846, 23.912], [6.248, 8.844, 23.857], [4.88, 8.845, 22.383], [2.851, 3.917, 18.842], [10.132, 8.843, 22.394], [3.443, 1.843, 23.912], [8.85, 0.708, 17.271], [3.759, 3.592, 22.095], [6.869, 1.378, 13.943], [5.318, 9.383, 14.868], [2.315, 8.54, 19.899], [3.764, 7.093, 22.103], [0.064, 3.149, 18.06], [4.879, 1.844, 22.382], [7.543, 0.091, 23.489], [0.999, 1.844, 23.871], [10.131, 1.844, 22.395], [2.293, 3.591, 23.493], [6.18, 10.498, 19.705], [5.215, 8.835, 20.337], [9.012, 7.096, 22.098], [6.243, 5.343, 23.86], [2.293, 7.092, 23.494], [6.29, 7.091, 21.901], [1.042, 7.095, 21.909], [5.128, 5.593, 20.27], [3.763, 0.095, 22.096], [7.452, 7.89, 16.482], [5.599, 10.14, 17.838], [2.298, 0.092, 23.494], [7.743, 9.196, 19.461], [6.504, 7.228, 19.83], [10.285, 9.07, 20.267], [10.372, 1.634, 20.278], [2.47, 1.645, 19.714], [0.995, 5.347, 23.861], [5.152, 1.83, 20.048], [8.686, 5.345, 23.912], [4.877, 5.342, 22.385], [3.982, 2.275, 18.432], [6.247, 1.845, 23.856], [3.274, 1.031, 17.118], [0.17, 5.252, 20.234], [3.827, 4.944, 14.693], [10.205, 7.144, 17.822], [9.016, 0.092, 22.103], [1.042, 0.092, 21.914], [6.291, 0.092, 21.903], [0.731, 7.194, 19.647], [10.127, 5.346, 22.388], [8.505, 5.914, 17.12], [9.825, 4.592, 15.834], [9.118, 9.33, 16.099], [5.57, 2.155, 16.742], [3.809, 3.061, 14.559], [4.862, 1.234, 14.911], [0.659, 8.761, 15.633], [1.604, 6.84, 16.365], [5.373, 4.041, 18.186], [1.84, 5.484, 14.539], [0.896, 0.661, 13.578], [3.568, 4.196, 11.888], [4.06, 8.942, 13.186], [2.839, 0.02, 14.503], [7.018, 3.616, 19.724], [7.75, 3.607, 17.293], [0.662, 1.255, 15.741], [3.25, 8.536, 16.606], [10.408, 4.425, 13.719], [5.919, 4.683, 15.588]]}, "structure_after_r2SCAN": {"cell_angstrom": [10.5, 10.5, 29.0], "elements": "O O O O Si O Si O O O O O Si O O Si Si Si O Si Si O O O Si O Si O O Si O O O Si O O O O O Si Si O O Si O O O O O Si Si O O O O O O Si Si O Si O O O Si Si O O Si O O Si O O Hf Hf O O O O O O O O O Hf Hf O Hf O Hf Hf Hf Hf O O Hf O Hf O O O O O O O O Hf Hf O Hf Hf Hf O O O Hf O O O O O O Hf O Hf O O O O O O Hf Hf O O O Hf O O O O Hf Hf Sm O Sm O O Gd O Sm O O Gd O Gd O Sm O O O Gd O", "tags": "10110000110111101011100100001110110111110001000101110100000011100101001011211212112221121211122221221211121222221122222121121111121221211112221211111111111111111111", "positions_angstrom": [[4.787, 6.025, 10.331], [8.443, 6.073, 7.625], [9.672, 2.154, 14.218], [3.249, 8.101, 10.186], [9.724, 2.888, 8.106], [2.887, 0.908, 7.811], [4.263, 3.494, 6.779], [10.034, 6.24, 5.615], [0.84, 9.185, 9.892], [9.581, 10.107, 13.976], [4.219, 4.968, 6.112], [10.119, 6.488, 9.928], [3.441, 1.835, 9.077], [6.326, 4.597, 11.982], [1.0, 4.498, 11.42], [7.697, 0.242, 5.636], [8.474, 1.893, 10.79], [8.454, 5.959, 5.992], [5.33, 10.093, 11.918], [2.243, 3.337, 11.491], [6.592, 3.201, 16.557], [3.634, 6.554, 7.974], [2.22, 6.694, 5.809], [6.913, 1.513, 10.708], [1.938, 1.7, 6.724], [7.77, 4.581, 5.402], [6.352, 8.117, 5.896], [4.83, 7.526, 5.751], [7.854, 5.393, 10.118], [5.837, 0.295, 10.566], [8.617, 3.335, 11.486], [3.028, 2.708, 6.023], [8.914, 8.824, 8.814], [9.043, 5.62, 9.059], [8.655, 2.882, 6.919], [9.206, 1.926, 9.332], [4.559, 6.152, 13.05], [1.618, 2.54, 12.728], [2.362, 2.362, 10.196], [8.766, 0.94, 13.498], [7.491, 9.409, 8.279], [9.236, 10.458, 5.192], [0.541, 7.594, 7.71], [1.873, 8.569, 10.964], [6.641, 9.567, 5.164], [3.904, 3.24, 8.371], [10.012, 4.357, 8.741], [6.586, 9.75, 9.566], [6.643, 8.289, 7.478], [3.517, 6.628, 9.534], [7.923, 4.796, 11.665], [2.258, 9.566, 12.114], [7.672, 0.173, 7.27], [1.303, 7.191, 11.664], [0.144, 10.117, 7.477], [0.609, 8.67, 5.309], [5.844, 3.1, 6.608], [0.024, 8.908, 8.558], [0.727, 7.261, 6.11], [7.322, 1.73, 5.084], [0.94, 5.948, 10.679], [9.21, 0.93, 11.879], [2.194, 5.729, 9.706], [1.306, 0.767, 5.552], [0.179, 10.134, 5.847], [4.866, 5.23, 11.737], [0.671, 2.4, 7.525], [8.88, 5.463, 12.754], [3.73, 6.478, 6.376], [7.495, 7.1, 5.35], [4.576, 0.981, 9.79], [7.357, 3.101, 5.99], [8.196, 5.363, 19.158], [1.115, 9.879, 18.065], [8.064, 6.648, 23.366], [1.561, 2.926, 19.607], [5.809, 6.675, 18.001], [9.212, 1.399, 23.794], [3.997, 5.216, 16.365], [9.538, 3.15, 21.981], [8.22, 0.975, 19.619], [2.615, 5.976, 18.446], [3.961, 4.895, 23.791], [1.564, 3.146, 21.788], [1.525, 8.398, 23.746], [9.702, -0.235, 19.096], [10.114, 2.178, 16.392], [9.213, 8.397, 23.794], [2.375, 9.78, 16.308], [6.812, 3.151, 21.781], [5.746, 8.218, 16.568], [2.091, 9.908, 19.828], [4.402, 5.201, 18.323], [8.064, 3.149, 23.367], [3.967, 8.402, 23.79], [6.771, 8.4, 23.735], [5.403, 8.401, 22.26], [3.311, 3.46, 18.674], [10.655, 8.399, 22.272], [3.966, 1.399, 23.79], [9.288, 0.424, 17.199], [4.283, 3.149, 21.973], [7.246, 1.076, 13.867], [5.646, 9.002, 14.75], [2.782, 8.152, 19.768], [4.288, 6.649, 21.981], [0.464, 2.806, 18.023], [5.403, 1.401, 22.26], [8.067, -0.352, 23.367], [1.522, 1.4, 23.748], [10.655, 1.4, 22.273], [2.817, 3.147, 23.37], [6.683, 10.058, 19.582], [5.731, 8.398, 20.225], [9.536, 6.652, 21.975], [6.767, 4.9, 23.738], [2.817, 6.649, 23.371], [6.814, 6.647, 21.779], [1.566, 6.652, 21.787], [5.578, 5.158, 20.124], [4.287, -0.348, 21.974], [7.768, 7.564, 16.286], [5.999, 9.725, 17.752], [2.821, -0.352, 23.372], [8.236, 8.786, 19.242], [6.881, 6.752, 19.708], [10.774, 8.645, 20.168], [10.896, 1.182, 20.167], [2.965, 1.222, 19.611], [1.519, 4.903, 23.739], [5.652, 1.389, 19.904], [9.209, 4.902, 23.79], [5.4, 4.898, 22.262], [4.448, 1.815, 18.302], [6.771, 1.402, 23.734], [3.659, 0.604, 17.015], [0.685, 4.819, 20.148], [4.135, 4.529, 14.524], [10.626, 6.765, 17.801], [9.54, -0.351, 21.981], [1.565, -0.352, 21.791], [6.814, -0.352, 21.781], [1.212, 6.771, 19.552], [10.651, 4.902, 22.266], [8.836, 5.603, 17.002], [10.297, 4.319, 15.799], [9.465, 9.04, 15.92], [5.962, 1.715, 16.6], [4.083, 2.658, 14.344], [5.222, 0.854, 14.722], [1.037, 8.383, 15.514], [1.912, 6.364, 16.24], [5.82, 3.618, 18.012], [2.193, 5.051, 14.349], [1.258, 0.527, 13.541], [3.688, 4.071, 11.761], [4.254, 8.638, 13.121], [3.168, -0.341, 14.433], [7.526, 3.159, 19.59], [8.162, 3.183, 17.065], [1.045, 0.904, 15.723], [3.633, 8.136, 16.475], [10.577, 4.194, 13.628], [6.267, 4.208, 15.374]]}, "notes_on_the_results": {"known_limit": "Where our DFT code holds a lanthanide's 4f shell in the core, it uses pslibrary's PAW files with an added f projector. That projector was set by agreement with VASP, so a repeat in VASP isn't wholly independent. "}, "run_times": ["melt and quench of 2 cells with the learned potential PET-MAD, 64 runs (164 atoms): 3,923 to 6,856 s each on 4 vCPUs (AMD EPYC).", "r²SCAN relaxation in VASP, 127 runs (164 atoms): 1,276 to 7,498 s each on 16 vCPUs (AMD EPYC, Intel Xeon).", "HSE06 single point in VASP, 4 runs (164 atoms): 1,474 to 2,266 s each on 16 vCPUs (AMD EPYC)."]}